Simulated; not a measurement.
{"formula": "CuAg9Au2", "space_group": "P-1", "property": "Bader charges", "method": {"name": "r²SCAN, with Bader's analysis of the density", "program": "our DFT code", "known_error": "In our tests on over 100 crystals, our DFT code's and VASP's mean charges of an element differed by 0.01 e in the median, and by about 0.3 e at most, in perchlorates, where our DFT code's match a calculation with all the electrons."}, "notes": ["A Bader charge is not an oxidation state: in a salt it's usually smaller, and in an alloy it also counts how the atoms share the space.", "Our own script averages the atoms' charges, and gives any maximum of the density on a bond between two like atoms of a non-metal or metalloid to those atoms.", "Electrons between the atoms, as in an electride, count as an atom's unless the density has a maximum there.", "The values leave out spin–orbit coupling."], "values": {"mean_charges_e": {"Cu": 0.19, "Ag": 0.05, "Au": -0.32}, "mean_basin_volumes_Å3": {"Cu": 13.3, "Ag": 16.7, "Au": 19.3}}, "structure": {"cell": {"a": 4.999, "b": 6.391, "c": 6.474, "alpha": 84.43, "beta": 82.21, "gamma": 82.6}, "sites": [["Cu", "1a", 0, 0, 0], ["Ag", "1h", 0.5, 0.5, 0.5], ["Ag", "2i", 0.0026, 0.3292, 0.6708], ["Ag", "2i", 0.2443, 0.2467, 0.2481], ["Ag", "2i", 0.2495, 0.9191, 0.5875], ["Ag", "2i", 0.5002, 0.1644, 0.8361], ["Au", "2i", 0.2473, 0.5951, 0.9177]], "relaxed_in": "r²SCAN", "starting_structure": "a calculated one from the Alexandria database"}, "ground_state": {"method": "r²SCAN", "program": "our DFT code", "energy_above_hull_meV_per_atom": 38, "magnetic_order": "none"}, "run_times": {"this_property": ["Our DFT code, r²SCAN single point with Bader charges (12 atoms, 480 k-points): 34 s on 16 vCPUs (AMD EPYC)."]}}